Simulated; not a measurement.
{"material": "amorphous La₀.₈Zn₀.₂O₁.₄ on GaN", "family": "amorphous insulators on GaN and silicon carbide", "design": {"channel": "GaN", "host": "La", "guest": "Zn", "share": 0.2, "nitrogen": 0}, "what": "one periodic stack of amorphous La₀.₈Zn₀.₂O₁.₄ and GaN(0001), with two interfaces", "formula": "Ga120La32Zn8H18N120O65", "method": "Quenched from the melt with the learned potential PET-MAD, and partly relaxed in r²SCAN with the channel's inner planes held. The barriers use this stack's line-up, HSE06 edges for the channel, and dielectric-dependent PBE0 edges for the vibrating glass. The channel is two mirrored halves, whose backs are capped with hydrogen and face each other across a gap.", "check_against_measurements": {"summary": "Barriers for holes were compared with 18 photoemission values from three groups, mostly of simple oxides on GaN. A change of insulator within one group's values was 0.63 eV off, against 1.03 eV for predicting no change, but among the metal oxides alone it was hardly better than predicting no change. Barriers for electrons failed the same check (1.6 eV off, no better than no change), and oxynitrides, the interface's own dipole and the other properties are unchecked.", "properties": {"barrier for holes": {"bar": "missed, with an error in a change of 0.63 eV, where 0.5 was allowed and predicting no change gives 1.03", "least_change_taken_as_resolved": "0.65 eV"}}, "failed": {"barrier for electrons": "an error in a change of 1.63 eV, against a bar of 0.50 and 1.60 for predicting no change"}}, "known_limit": "Against 12 measured cases on GaN and SiC, ten of this method's conduction edges were within about 0.8 eV, as often high as low. MgO's was about 3 eV too low, and that of an oxide of Al and Ti 1.5 eV too high. So a change in the barrier for electrons between insulators was no better than predicting none.", "caveats": ["By our own rule, a cell is partly crystallised if its cations' strongest Bragg peak is over half a perfect crystal's. Glassy ones have 0.15 to 0.4 of it, and some lie between.", "The hybrid's gaps of these glasses can miss those of real films by about 2 eV either way. Silica's is 9.9 eV against a measured 8.9 (Afanas'ev and Stesmans, 2000), and MgO's barriers on GaN are 2.3 eV for holes and 0.1 for electrons, against a measured 1.2 and 2.8 (Supardan and colleagues, 2019)."], "against_photoemission": "This very pair wasn't compared. In the check's La₂O₃ on GaN, the barrier for holes is 0.97 eV below one group's measured value. This design may miss by another amount.", "quench_ps": 13.8, "partly_crystallised": false, "strongest_bragg_peak_of_the_cations": 0.21, "barriers_ev": {"electrons": 1.955, "holes": -0.287}, "r2scan_gap_at_one_k_point_ev": 1.684, "largest_force_left_ev_angstrom": 0.159, "structure_from_learned_potential": {"lattice_angstrom": [[9.567, 5.524, 0.0], [-9.567, 5.524, 0.0], [0.0, 0.0, 46.626]], "sites_fractional": [["Ga", 0.0028, 0.5039, 0.6039], ["Ga", 0.178, 0.8383, 0.604], ["Ga", 0.008, 0.0002, 0.6021], ["Ga", 0.1644, 0.3316, 0.5928], ["Ga", 0.3307, 0.6674, 0.5933], ["Ga", 0.3402, 0.1696, 0.6029], ["Ga", 0.5014, 0.4991, 0.6042], ["Ga", 0.6712, 0.8316, 0.6019], ["Ga", 0.5006, 0.0004, 0.5925], ["Ga", 0.6706, 0.3339, 0.6042], ["Ga", 0.8375, 0.6688, 0.6039], ["Ga", 0.831, 0.1569, 0.603], ["N", 0.1655, 0.6672, 0.587], ["N", 0.3356, 0.0037, 0.5866], ["N", 0.1735, 0.1694, 0.5874], ["N", 0.3344, 0.5007, 0.5879], ["N", 0.5016, 0.8322, 0.5872], ["N", 0.5054, 0.3365, 0.5888], ["N", 0.6668, 0.6632, 0.5887], ["N", 0.8377, 0.9969, 0.5877], ["N", 0.6698, 0.167, 0.5879], ["N", 0.8356, 0.4999, 0.5892], ["N", 0.0077, 0.8328, 0.5889], ["N", 0.9963, 0.3316, 0.5888], ["Ga", 0.1634, 0.6668, 0.5451], ["Ga", 0.3307, 0.0001, 0.5448], ["Ga", 0.1672, 0.164, 0.545], ["Ga", 0.3359, 0.5, 0.5442], ["Ga", 0.5024, 0.8334, 0.5439], ["Ga", 0.5014, 0.3339, 0.5469], ["Ga", 0.6675, 0.6657, 0.5467], ["Ga", 0.8344, 0.9998, 0.5462], ["Ga", 0.6696, 0.1701, 0.5453], ["Ga", 0.833, 0.5005, 0.5471], ["Ga", 0.0001, 0.8323, 0.5469], ["Ga", 0.9968, 0.3335, 0.5456], ["N", 0.0, 0.5, 0.5323], ["N", 0.1667, 0.8333, 0.5323], ["N", 0.0, 0.0, 0.5323], ["N", 0.1667, 0.3333, 0.5323], ["N", 0.3333, 0.6667, 0.5323], ["N", 0.3333, 0.1667, 0.5323], ["N", 0.5, 0.5, 0.5323], ["N", 0.6667, 0.8333, 0.5323], ["N", 0.5, 0.0, 0.5323], ["N", 0.6667, 0.3333, 0.5323], ["N", 0.8333, 0.6667, 0.5323], ["N", 0.8333, 0.1667, 0.5323], ["Ga", 0.0, 0.5, 0.4904], ["Ga", 0.1667, 0.8333, 0.4904], ["Ga", 0.0, 0.0, 0.4904], ["Ga", 0.1667, 0.3333, 0.4904], ["Ga", 0.3333, 0.6667, 0.4904], ["Ga", 0.3333, 0.1667, 0.4904], ["Ga", 0.5, 0.5, 0.4904], ["Ga", 0.6667, 0.8333, 0.4904], ["Ga", 0.5, 0.0, 0.4904], ["Ga", 0.6667, 0.3333, 0.4904], ["Ga", 0.8333, 0.6667, 0.4904], ["Ga", 0.8333, 0.1667, 0.4904], ["N", 0.1667, 0.6667, 0.4766], ["N", 0.3333, 1.0, 0.4766], ["N", 0.1667, 0.1667, 0.4766], ["N", 0.3333, 0.5, 0.4766], ["N", 0.5, 0.8333, 0.4766], ["N", 0.5, 0.3333, 0.4766], ["N", 0.6667, 0.6667, 0.4766], ["N", 0.8333, 1.0, 0.4766], ["N", 0.6667, 0.1667, 0.4766], ["N", 0.8333, 0.5, 0.4766], ["N", 0.0, 0.8333, 0.4766], ["N", 1.0, 0.3333, 0.4766], ["Ga", 0.1667, 0.6667, 0.4347], ["Ga", 0.3333, 1.0, 0.4347], ["Ga", 0.1667, 0.1667, 0.4347], ["Ga", 0.3333, 0.5, 0.4347], ["Ga", 0.5, 0.8333, 0.4347], ["Ga", 0.5, 0.3333, 0.4347], ["Ga", 0.6667, 0.6667, 0.4347], ["Ga", 0.8333, 1.0, 0.4347], ["Ga", 0.6667, 0.1667, 0.4347], ["Ga", 0.8333, 0.5, 0.4347], ["Ga", 0.0, 0.8333, 0.4347], ["Ga", 1.0, 0.3333, 0.4347], ["N", 0.0, 0.5, 0.4209], ["N", 0.1667, 0.8333, 0.4209], ["N", 0.0, 0.0, 0.4209], ["N", 0.1667, 0.3333, 0.4209], ["N", 0.3333, 0.6667, 0.4209], ["N", 0.3333, 0.1667, 0.4209], ["N", 0.5, 0.5, 0.4209], ["N", 0.6667, 0.8333, 0.4209], ["N", 0.5, 0.0, 0.4209], ["N", 0.6667, 0.3333, 0.4209], ["N", 0.8333, 0.6667, 0.4209], ["N", 0.8333, 0.1667, 0.4209], ["Ga", 0.0, 0.5, 0.379], ["Ga", 0.1667, 0.8333, 0.379], ["Ga", 0.0, 0.0, 0.379], ["Ga", 0.1667, 0.3333, 0.379], ["Ga", 0.3333, 0.6667, 0.379], ["Ga", 0.3333, 0.1667, 0.379], ["Ga", 0.5, 0.5, 0.379], ["Ga", 0.6667, 0.8333, 0.379], ["Ga", 0.5, 0.0, 0.379], ["Ga", 0.6667, 0.3333, 0.379], ["Ga", 0.8333, 0.6667, 0.379], ["Ga", 0.8333, 0.1667, 0.379], ["N", 0.1667, 0.6667, 0.3652], ["N", 0.3333, 1.0, 0.3652], ["N", 0.1667, 0.1667, 0.3652], ["N", 0.3333, 0.5, 0.3652], ["N", 0.5, 0.8333, 0.3652], ["N", 0.5, 0.3333, 0.3652], ["N", 0.6667, 0.6667, 0.3652], ["N", 0.8333, 1.0, 0.3652], ["N", 0.6667, 0.1667, 0.3652], ["N", 0.8333, 0.5, 0.3652], ["N", 0.0, 0.8333, 0.3652], ["N", 1.0, 0.3333, 0.3652], ["H", 0.3333, 1.0, 0.3433], ["H", 0.1667, 0.1667, 0.3433], ["H", 0.3333, 0.5, 0.3433], ["H", 0.5, 0.8333, 0.3433], ["H", 0.6667, 0.6667, 0.3433], ["H", 0.6667, 0.1667, 0.3433], ["H", 0.8333, 0.5, 0.3433], ["H", 0.0, 0.8333, 0.3433], ["H", 1.0, 0.3333, 0.3433], ["Ga", 0.002, 0.4992, 0.9974], ["Ga", 0.1525, 0.8257, 0.0009], ["Ga", 0.9988, 0.9999, 0.0074], ["Ga", 0.1646, 0.3316, 0.0006], ["Ga", 0.3357, 0.6703, 0.9977], ["Ga", 0.3361, 0.1628, 0.9981], ["Ga", 0.493, 0.4969, 0.0], ["Ga", 0.6825, 0.8269, 0.0047], ["Ga", 0.5014, 0.0019, 0.9989], ["Ga", 0.6672, 0.3369, 0.9993], ["Ga", 0.8289, 0.6806, 0.0036], ["Ga", 0.8238, 0.158, 0.9988], ["N", 0.167, 0.6655, 0.0126], ["N", 0.3285, 0.9919, 0.0126], ["N", 0.1694, 0.1656, 0.0133], ["N", 0.3281, 0.5012, 0.0137], ["N", 0.5102, 0.8345, 0.0114], ["N", 0.4972, 0.3317, 0.013], ["N", 0.6557, 0.6538, 0.0176], ["N", 0.8346, 0.0025, 0.0163], ["N", 0.6647, 0.1685, 0.0135], ["N", 0.8375, 0.5103, 0.0117], ["N", 0.9983, 0.8353, 0.0174], ["N", 0.9931, 0.3281, 0.0122], ["Ga", 0.1668, 0.6657, 0.0551], ["Ga", 0.3329, 0.9993, 0.0551], ["Ga", 0.1694, 0.1685, 0.0563], ["Ga", 0.3333, 0.501, 0.0555], ["Ga", 0.5001, 0.8333, 0.0551], ["Ga", 0.5, 0.3335, 0.0552], ["Ga", 0.6647, 0.6641, 0.0581], ["Ga", 0.8329, 0.0014, 0.0579], ["Ga", 0.6664, 0.1669, 0.0554], ["Ga", 0.8343, 0.5007, 0.055], ["Ga", 0.0005, 0.8327, 0.0584], ["Ga", 0.9988, 0.3328, 0.0549], ["N", 0.0, 0.5, 0.0694], ["N", 0.1667, 0.8333, 0.0694], ["N", 0.0, 0.0, 0.0694], ["N", 0.1667, 0.3333, 0.0694], ["N", 0.3333, 0.6667, 0.0694], ["N", 0.3333, 0.1667, 0.0694], ["N", 0.5, 0.5, 0.0694], ["N", 0.6667, 0.8333, 0.0694], ["N", 0.5, 0.0, 0.0694], ["N", 0.6667, 0.3333, 0.0694], ["N", 0.8333, 0.6667, 0.0694], ["N", 0.8333, 0.1667, 0.0694], ["Ga", 0.0, 0.5, 0.1114], ["Ga", 0.1667, 0.8333, 0.1114], ["Ga", 0.0, 0.0, 0.1114], ["Ga", 0.1667, 0.3333, 0.1114], ["Ga", 0.3333, 0.6667, 0.1114], ["Ga", 0.3333, 0.1667, 0.1114], ["Ga", 0.5, 0.5, 0.1114], ["Ga", 0.6667, 0.8333, 0.1114], ["Ga", 0.5, 0.0, 0.1114], ["Ga", 0.6667, 0.3333, 0.1114], ["Ga", 0.8333, 0.6667, 0.1114], ["Ga", 0.8333, 0.1667, 0.1114], ["N", 0.1667, 0.6667, 0.1251], ["N", 0.3333, 1.0, 0.1251], ["N", 0.1667, 0.1667, 0.1251], ["N", 0.3333, 0.5, 0.1251], ["N", 0.5, 0.8333, 0.1251], ["N", 0.5, 0.3333, 0.1251], ["N", 0.6667, 0.6667, 0.1251], ["N", 0.8333, 1.0, 0.1251], ["N", 0.6667, 0.1667, 0.1251], ["N", 0.8333, 0.5, 0.1251], ["N", 0.0, 0.8333, 0.1251], ["N", 1.0, 0.3333, 0.1251], ["Ga", 0.1667, 0.6667, 0.1671], ["Ga", 0.3333, 1.0, 0.1671], ["Ga", 0.1667, 0.1667, 0.1671], ["Ga", 0.3333, 0.5, 0.1671], ["Ga", 0.5, 0.8333, 0.1671], ["Ga", 0.5, 0.3333, 0.1671], ["Ga", 0.6667, 0.6667, 0.1671], ["Ga", 0.8333, 1.0, 0.1671], ["Ga", 0.6667, 0.1667, 0.1671], ["Ga", 0.8333, 0.5, 0.1671], ["Ga", 0.0, 0.8333, 0.1671], ["Ga", 1.0, 0.3333, 0.1671], ["N", 0.0, 0.5, 0.1808], ["N", 0.1667, 0.8333, 0.1808], ["N", 0.0, 0.0, 0.1808], ["N", 0.1667, 0.3333, 0.1808], ["N", 0.3333, 0.6667, 0.1808], ["N", 0.3333, 0.1667, 0.1808], ["N", 0.5, 0.5, 0.1808], ["N", 0.6667, 0.8333, 0.1808], ["N", 0.5, 0.0, 0.1808], ["N", 0.6667, 0.3333, 0.1808], ["N", 0.8333, 0.6667, 0.1808], ["N", 0.8333, 0.1667, 0.1808], ["Ga", 0.0, 0.5, 0.2228], ["Ga", 0.1667, 0.8333, 0.2228], ["Ga", 0.0, 0.0, 0.2228], ["Ga", 0.1667, 0.3333, 0.2228], ["Ga", 0.3333, 0.6667, 0.2228], ["Ga", 0.3333, 0.1667, 0.2228], ["Ga", 0.5, 0.5, 0.2228], ["Ga", 0.6667, 0.8333, 0.2228], ["Ga", 0.5, 0.0, 0.2228], ["Ga", 0.6667, 0.3333, 0.2228], ["Ga", 0.8333, 0.6667, 0.2228], ["Ga", 0.8333, 0.1667, 0.2228], ["N", 0.1667, 0.6667, 0.2365], ["N", 0.3333, 1.0, 0.2365], ["N", 0.1667, 0.1667, 0.2365], ["N", 0.3333, 0.5, 0.2365], ["N", 0.5, 0.8333, 0.2365], ["N", 0.5, 0.3333, 0.2365], ["N", 0.6667, 0.6667, 0.2365], ["N", 0.8333, 1.0, 0.2365], ["N", 0.6667, 0.1667, 0.2365], ["N", 0.8333, 0.5, 0.2365], ["N", 0.0, 0.8333, 0.2365], ["N", 1.0, 0.3333, 0.2365], ["H", 0.3333, 1.0, 0.2584], ["H", 0.1667, 0.1667, 0.2584], ["H", 0.3333, 0.5, 0.2584], ["H", 0.5, 0.8333, 0.2584], ["H", 0.6667, 0.6667, 0.2584], ["H", 0.6667, 0.1667, 0.2584], ["H", 0.8333, 0.5, 0.2584], ["H", 0.0, 0.8333, 0.2584], ["H", 1.0, 0.3333, 0.2584], ["O", 0.3526, 0.168, 0.6413], ["O", 0.9472, 0.5476, 0.9009], ["O", 0.3312, 0.0657, 0.8982], ["La", 0.5012, 0.1077, 0.6692], ["O", 0.0053, 0.8328, 0.7689], ["O", 0.4977, 0.5664, 0.8518], ["La", 0.7944, 0.7509, 0.7388], ["O", 0.1802, 0.6215, 0.7833], ["O", 0.0012, 0.4892, 0.9577], ["La", 0.5807, 0.2053, 0.9232], ["Zn", 0.0752, 0.6569, 0.87], ["La", 0.191, 0.941, 0.7389], ["O", 0.008, 0.1494, 0.7843], ["O", 0.684, 0.3518, 0.9606], ["La", 0.1098, 0.3447, 0.8572], ["O", 0.2878, 0.9603, 0.8064], ["O", 0.7759, 0.2544, 0.8972], ["O", 0.8254, 0.9038, 0.8511], ["O", 0.7332, 0.1731, 0.771], ["La", 0.7815, 0.3669, 0.7389], ["O", 0.4938, 0.9031, 0.6892], ["O", 0.8661, 0.5034, 0.7844], ["O", 0.1757, 0.3265, 0.9614], ["O", 0.5893, 0.6926, 0.9094], ["O", 0.9628, 0.157, 0.8861], ["Zn", 0.2559, 0.2185, 0.935], ["La", 0.3396, 0.9349, 0.8577], ["O", 0.8968, 0.7858, 0.911], ["La", 0.2289, 0.5967, 0.7337], ["O", 0.5389, 0.922, 0.9006], ["O", 0.4683, 0.2973, 0.8098], ["O", 0.6127, 0.4314, 0.7493], ["O", 0.0126, 0.3762, 0.7414], ["O", 0.8138, 0.1358, 0.6414], ["Zn", 0.444, 0.2644, 0.7358], ["O", 0.0802, 0.8191, 0.8534], ["La", 0.4076, 0.6736, 0.8035], ["Zn", 0.3071, 0.5024, 0.9449], ["La", 0.8581, 0.9503, 0.6689], ["La", 0.0719, 0.7286, 0.8048], ["O", 0.3563, 0.3585, 0.9065], ["O", 0.3477, 0.1482, 0.9592], ["O", 0.2976, 0.4915, 0.6942], ["O", 0.6835, 0.7228, 0.7876], ["O", 0.4943, 0.5415, 0.9621], ["O", 0.6509, 0.8258, 0.6402], ["Zn", 0.1176, 0.5828, 0.9243], ["La", 0.7942, 0.965, 0.8], ["O", 0.2081, 0.1877, 0.8499], ["O", 0.4462, 0.0853, 0.7471], ["La", 0.8991, 0.3226, 0.6713], ["O", 0.5821, 0.9352, 0.8171], ["O", 0.0626, 0.0734, 0.9312], ["O", 0.0187, 0.1938, 0.6857], ["La", 0.6627, 0.5003, 0.673], ["Zn", 0.9619, 0.8932, 0.9468], ["La", 0.5867, 0.9764, 0.7341], ["La", 0.5287, 0.1128, 0.7989], ["O", 0.6472, 0.4413, 0.9063], ["O", 0.0371, 0.0185, 0.6403], ["O", 0.8891, 0.2058, 0.8316], ["La", 0.9719, 0.2507, 0.9304], ["O", 0.2401, 0.1867, 0.7444], ["Zn", 0.8267, 0.4123, 0.8689], ["O", 0.0766, 0.8021, 0.9634], ["La", 0.8427, 0.5733, 0.9383], ["O", 0.4442, 0.752, 0.7542], ["O", 0.5016, 0.9988, 0.9592], ["O", 0.6754, 0.318, 0.6435], ["O", 0.0094, 0.4921, 0.8452], ["O", 0.7955, 0.0948, 0.9611], ["La", 0.0144, 0.1643, 0.7349], ["O", 0.2305, 0.7488, 0.9001], ["O", 0.8407, 0.6751, 0.6432], ["O", 0.0289, 0.5191, 0.6424], ["La", 0.7356, 0.6822, 0.8715], ["O", 0.8583, 0.5139, 0.6962], ["La", 0.0503, 0.7278, 0.6717], ["La", 0.986, 0.3702, 0.7942], ["O", 0.4653, 0.4887, 0.643], ["O", 0.7001, 0.1926, 0.7016], ["La", 0.2832, 0.9123, 0.9361], ["La", 0.2299, 0.2019, 0.7991], ["La", 0.6656, 0.5083, 0.7988], ["O", 0.8032, 0.7989, 0.9736], ["O", 0.3169, 0.7183, 0.844], ["La", 0.6041, 0.8632, 0.9416], ["O", 0.2382, 0.8444, 0.6405], ["O", 0.1837, 0.4664, 0.9075], ["O", 0.5448, 0.1479, 0.8519], ["O", 0.2212, 0.4066, 0.81], ["La", 0.0479, 0.9998, 0.8802], ["La", 0.7264, 0.0671, 0.864], ["La", 0.4713, 0.6948, 0.6725], ["O", 0.9962, 0.8881, 0.7056], ["La", 0.3929, 0.6562, 0.8838], ["O", 0.3432, 0.6904, 0.9573], ["La", 0.2669, 0.2823, 0.6714], ["La", 0.462, 0.3203, 0.8628], ["O", 0.4558, 0.2745, 0.6935], ["Zn", 0.5295, 0.4988, 0.9243], ["O", 0.7229, 0.4853, 0.8477], ["O", 0.6651, 0.7017, 0.695], ["O", 0.1803, 0.7542, 0.7135], ["O", 0.796, 0.9569, 0.7416]]}, "structure_after_r2scan": {"lattice_angstrom": [[9.567, 5.524, 0.0], [-9.567, 5.524, 0.0], [0.0, 0.0, 46.626]], "sites_fractional": [["Ga", 0.0017, 0.5049, 0.6035], ["Ga", 0.1767, 0.8384, 0.6038], ["Ga", 0.0027, 0.9947, 0.6035], ["Ga", 0.1621, 0.3311, 0.5942], ["Ga", 0.3283, 0.6671, 0.5946], ["Ga", 0.3371, 0.1713, 0.6044], ["Ga", 0.5002, 0.5014, 0.6048], ["Ga", 0.6712, 0.8334, 0.6021], ["Ga", 0.498, 0.9996, 0.5946], ["Ga", 0.6692, 0.3355, 0.6044], ["Ga", 0.8362, 0.6676, 0.6031], ["Ga", 0.8314, 0.1601, 0.6035], ["N", 0.1651, 0.6683, 0.5866], ["N", 0.3354, 0.0066, 0.587], ["N", 0.1682, 0.1667, 0.5883], ["N", 0.3324, 0.5005, 0.5879], ["N", 0.4994, 0.832, 0.5872], ["N", 0.5028, 0.3376, 0.5892], ["N", 0.6657, 0.6648, 0.5885], ["N", 0.8374, 0.9989, 0.5878], ["N", 0.6675, 0.1664, 0.5883], ["N", 0.8341, 0.4989, 0.5885], ["N", 0.0065, 0.8318, 0.5883], ["N", 0.996, 0.3329, 0.5881], ["Ga", 0.1639, 0.667, 0.5454], ["Ga", 0.3313, 0.0008, 0.5456], ["Ga", 0.1666, 0.1637, 0.546], ["Ga", 0.3355, 0.4999, 0.5449], ["Ga", 0.5019, 0.8336, 0.5446], ["Ga", 0.501, 0.334, 0.5475], ["Ga", 0.6672, 0.6658, 0.547], ["Ga", 0.8348, 0.0002, 0.5467], ["Ga", 0.6688, 0.1694, 0.5461], ["Ga", 0.8329, 0.5002, 0.5471], ["Ga", 0.0002, 0.8324, 0.547], ["Ga", 0.9972, 0.3336, 0.546], ["N", 0.0, 0.5, 0.5323], ["N", 0.1667, 0.8333, 0.5323], ["N", 0.0, 0.0, 0.5323], ["N", 0.1667, 0.3333, 0.5323], ["N", 0.3333, 0.6667, 0.5323], ["N", 0.3333, 0.1667, 0.5323], ["N", 0.5, 0.5, 0.5323], ["N", 0.6667, 0.8333, 0.5323], ["N", 0.5, 0.0, 0.5323], ["N", 0.6667, 0.3333, 0.5323], ["N", 0.8333, 0.6667, 0.5323], ["N", 0.8333, 0.1667, 0.5323], ["Ga", 0.0, 0.5, 0.4904], ["Ga", 0.1667, 0.8333, 0.4904], ["Ga", 0.0, 0.0, 0.4904], ["Ga", 0.1667, 0.3333, 0.4904], ["Ga", 0.3333, 0.6667, 0.4904], ["Ga", 0.3333, 0.1667, 0.4904], ["Ga", 0.5, 0.5, 0.4904], ["Ga", 0.6667, 0.8333, 0.4904], ["Ga", 0.5, 0.0, 0.4904], ["Ga", 0.6667, 0.3333, 0.4904], ["Ga", 0.8333, 0.6667, 0.4904], ["Ga", 0.8333, 0.1667, 0.4904], ["N", 0.1667, 0.6667, 0.4766], ["N", 0.3333, 1.0, 0.4766], ["N", 0.1667, 0.1667, 0.4766], ["N", 0.3333, 0.5, 0.4766], ["N", 0.5, 0.8333, 0.4766], ["N", 0.5, 0.3333, 0.4766], ["N", 0.6667, 0.6667, 0.4766], ["N", 0.8333, 1.0, 0.4766], ["N", 0.6667, 0.1667, 0.4766], ["N", 0.8333, 0.5, 0.4766], ["N", 0.0, 0.8333, 0.4766], ["N", 1.0, 0.3333, 0.4766], ["Ga", 0.1667, 0.6667, 0.4347], ["Ga", 0.3333, 1.0, 0.4347], ["Ga", 0.1667, 0.1667, 0.4347], ["Ga", 0.3333, 0.5, 0.4347], ["Ga", 0.5, 0.8333, 0.4347], ["Ga", 0.5, 0.3333, 0.4347], ["Ga", 0.6667, 0.6667, 0.4347], ["Ga", 0.8333, 1.0, 0.4347], ["Ga", 0.6667, 0.1667, 0.4347], ["Ga", 0.8333, 0.5, 0.4347], ["Ga", 0.0, 0.8333, 0.4347], ["Ga", 1.0, 0.3333, 0.4347], ["N", 0.0, 0.5, 0.4209], ["N", 0.1667, 0.8333, 0.4209], ["N", 0.0, 0.0, 0.4209], ["N", 0.1667, 0.3333, 0.4209], ["N", 0.3333, 0.6667, 0.4209], ["N", 0.3333, 0.1667, 0.4209], ["N", 0.5, 0.5, 0.4209], ["N", 0.6667, 0.8333, 0.4209], ["N", 0.5, 0.0, 0.4209], ["N", 0.6667, 0.3333, 0.4209], ["N", 0.8333, 0.6667, 0.4209], ["N", 0.8333, 0.1667, 0.4209], ["Ga", 0.0, 0.5, 0.379], ["Ga", 0.1667, 0.8333, 0.379], ["Ga", 0.0, 0.0, 0.379], ["Ga", 0.1667, 0.3333, 0.379], ["Ga", 0.3333, 0.6667, 0.379], ["Ga", 0.3333, 0.1667, 0.379], ["Ga", 0.5, 0.5, 0.379], ["Ga", 0.6667, 0.8333, 0.379], ["Ga", 0.5, 0.0, 0.379], ["Ga", 0.6667, 0.3333, 0.379], ["Ga", 0.8333, 0.6667, 0.379], ["Ga", 0.8333, 0.1667, 0.379], ["N", 0.1667, 0.6667, 0.3652], ["N", 0.3333, 1.0, 0.3652], ["N", 0.1667, 0.1667, 0.3652], ["N", 0.3333, 0.5, 0.3652], ["N", 0.5, 0.8333, 0.3652], ["N", 0.5, 0.3333, 0.3652], ["N", 0.6667, 0.6667, 0.3652], ["N", 0.8333, 1.0, 0.3652], ["N", 0.6667, 0.1667, 0.3652], ["N", 0.8333, 0.5, 0.3652], ["N", 0.0, 0.8333, 0.3652], ["N", 1.0, 0.3333, 0.3652], ["H", 0.3333, 1.0, 0.3433], ["H", 0.1667, 0.1667, 0.3433], ["H", 0.3333, 0.5, 0.3433], ["H", 0.5, 0.8333, 0.3433], ["H", 0.6667, 0.6667, 0.3433], ["H", 0.6667, 0.1667, 0.3433], ["H", 0.8333, 0.5, 0.3433], ["H", 0.0, 0.8333, 0.3433], ["H", 1.0, 0.3333, 0.3433], ["Ga", 0.0041, 0.5013, 0.9978], ["Ga", 0.1539, 0.8283, 0.0007], ["Ga", 0.993, 0.9959, 0.0049], ["Ga", 0.1645, 0.3325, 0.9999], ["Ga", 0.3351, 0.6717, 0.9972], ["Ga", 0.3338, 0.1634, 0.9984], ["Ga", 0.4942, 0.4996, 0.9999], ["Ga", 0.682, 0.8292, 0.0041], ["Ga", 0.5014, 0.0056, 0.9984], ["Ga", 0.6676, 0.3404, 0.9986], ["Ga", 0.8315, 0.6827, 0.0032], ["Ga", 0.8254, 0.1611, 0.9989], ["N", 0.1682, 0.6681, 0.0129], ["N", 0.3292, 0.9939, 0.013], ["N", 0.1652, 0.1639, 0.0129], ["N", 0.3285, 0.5025, 0.0136], ["N", 0.5097, 0.8368, 0.0112], ["N", 0.4969, 0.3332, 0.013], ["N", 0.6581, 0.6567, 0.0171], ["N", 0.8336, 0.0043, 0.0164], ["N", 0.6655, 0.172, 0.0132], ["N", 0.8387, 0.5114, 0.0118], ["N", 0.9998, 0.8369, 0.0175], ["N", 0.9944, 0.3301, 0.0126], ["Ga", 0.167, 0.6663, 0.0549], ["Ga", 0.3329, 0.9993, 0.0549], ["Ga", 0.1679, 0.1674, 0.0555], ["Ga", 0.333, 0.5011, 0.0551], ["Ga", 0.5003, 0.8336, 0.0546], ["Ga", 0.4999, 0.3336, 0.0549], ["Ga", 0.665, 0.6644, 0.0576], ["Ga", 0.8334, 0.0016, 0.0574], ["Ga", 0.6665, 0.1675, 0.055], ["Ga", 0.8345, 0.5012, 0.0547], ["Ga", 0.0007, 0.8335, 0.058], ["Ga", 0.999, 0.3329, 0.0547], ["N", 0.0, 0.5, 0.0694], ["N", 0.1667, 0.8333, 0.0694], ["N", 0.0, 0.0, 0.0694], ["N", 0.1667, 0.3333, 0.0694], ["N", 0.3333, 0.6667, 0.0694], ["N", 0.3333, 0.1667, 0.0694], ["N", 0.5, 0.5, 0.0694], ["N", 0.6667, 0.8333, 0.0694], ["N", 0.5, 0.0, 0.0694], ["N", 0.6667, 0.3333, 0.0694], ["N", 0.8333, 0.6667, 0.0694], ["N", 0.8333, 0.1667, 0.0694], ["Ga", 0.0, 0.5, 0.1114], ["Ga", 0.1667, 0.8333, 0.1114], ["Ga", 0.0, 0.0, 0.1114], ["Ga", 0.1667, 0.3333, 0.1114], ["Ga", 0.3333, 0.6667, 0.1114], ["Ga", 0.3333, 0.1667, 0.1114], ["Ga", 0.5, 0.5, 0.1114], ["Ga", 0.6667, 0.8333, 0.1114], ["Ga", 0.5, 0.0, 0.1114], ["Ga", 0.6667, 0.3333, 0.1114], ["Ga", 0.8333, 0.6667, 0.1114], ["Ga", 0.8333, 0.1667, 0.1114], ["N", 0.1667, 0.6667, 0.1251], ["N", 0.3333, 1.0, 0.1251], ["N", 0.1667, 0.1667, 0.1251], ["N", 0.3333, 0.5, 0.1251], ["N", 0.5, 0.8333, 0.1251], ["N", 0.5, 0.3333, 0.1251], ["N", 0.6667, 0.6667, 0.1251], ["N", 0.8333, 1.0, 0.1251], ["N", 0.6667, 0.1667, 0.1251], ["N", 0.8333, 0.5, 0.1251], ["N", 0.0, 0.8333, 0.1251], ["N", 1.0, 0.3333, 0.1251], ["Ga", 0.1667, 0.6667, 0.1671], ["Ga", 0.3333, 1.0, 0.1671], ["Ga", 0.1667, 0.1667, 0.1671], ["Ga", 0.3333, 0.5, 0.1671], ["Ga", 0.5, 0.8333, 0.1671], ["Ga", 0.5, 0.3333, 0.1671], ["Ga", 0.6667, 0.6667, 0.1671], ["Ga", 0.8333, 1.0, 0.1671], ["Ga", 0.6667, 0.1667, 0.1671], ["Ga", 0.8333, 0.5, 0.1671], ["Ga", 0.0, 0.8333, 0.1671], ["Ga", 1.0, 0.3333, 0.1671], ["N", 0.0, 0.5, 0.1808], ["N", 0.1667, 0.8333, 0.1808], ["N", 0.0, 0.0, 0.1808], ["N", 0.1667, 0.3333, 0.1808], ["N", 0.3333, 0.6667, 0.1808], ["N", 0.3333, 0.1667, 0.1808], ["N", 0.5, 0.5, 0.1808], ["N", 0.6667, 0.8333, 0.1808], ["N", 0.5, 0.0, 0.1808], ["N", 0.6667, 0.3333, 0.1808], ["N", 0.8333, 0.6667, 0.1808], ["N", 0.8333, 0.1667, 0.1808], ["Ga", 0.0, 0.5, 0.2228], ["Ga", 0.1667, 0.8333, 0.2228], ["Ga", 0.0, 0.0, 0.2228], ["Ga", 0.1667, 0.3333, 0.2228], ["Ga", 0.3333, 0.6667, 0.2228], ["Ga", 0.3333, 0.1667, 0.2228], ["Ga", 0.5, 0.5, 0.2228], ["Ga", 0.6667, 0.8333, 0.2228], ["Ga", 0.5, 0.0, 0.2228], ["Ga", 0.6667, 0.3333, 0.2228], ["Ga", 0.8333, 0.6667, 0.2228], ["Ga", 0.8333, 0.1667, 0.2228], ["N", 0.1667, 0.6667, 0.2365], ["N", 0.3333, 1.0, 0.2365], ["N", 0.1667, 0.1667, 0.2365], ["N", 0.3333, 0.5, 0.2365], ["N", 0.5, 0.8333, 0.2365], ["N", 0.5, 0.3333, 0.2365], ["N", 0.6667, 0.6667, 0.2365], ["N", 0.8333, 1.0, 0.2365], ["N", 0.6667, 0.1667, 0.2365], ["N", 0.8333, 0.5, 0.2365], ["N", 0.0, 0.8333, 0.2365], ["N", 1.0, 0.3333, 0.2365], ["H", 0.3333, 1.0, 0.2584], ["H", 0.1667, 0.1667, 0.2584], ["H", 0.3333, 0.5, 0.2584], ["H", 0.5, 0.8333, 0.2584], ["H", 0.6667, 0.6667, 0.2584], ["H", 0.6667, 0.1667, 0.2584], ["H", 0.8333, 0.5, 0.2584], ["H", 0.0, 0.8333, 0.2584], ["H", 1.0, 0.3333, 0.2584], ["O", 0.3409, 0.1763, 0.6426], ["O", 0.969, 0.5303, 0.9014], ["O", 0.3003, 0.0572, 0.8969], ["La", 0.4997, 0.1244, 0.6709], ["O", 0.9934, 0.8494, 0.7701], ["O", 0.5029, 0.5774, 0.8523], ["La", 0.7893, 0.7668, 0.7386], ["O", 0.1717, 0.6387, 0.781], ["O", 0.0124, 0.4933, 0.9583], ["La", 0.5592, 0.2347, 0.9219], ["Zn", 0.0764, 0.6652, 0.8706], ["La", 0.1879, 0.9651, 0.7409], ["O", 0.0024, 0.1636, 0.7836], ["O", 0.6836, 0.3667, 0.9602], ["La", 0.1065, 0.37, 0.856], ["O", 0.2824, 0.9754, 0.8052], ["O", 0.7559, 0.263, 0.898], ["O", 0.826, 0.9214, 0.8512], ["O", 0.7342, 0.193, 0.7704], ["La", 0.773, 0.3873, 0.7382], ["O", 0.509, 0.9265, 0.6879], ["O", 0.857, 0.5207, 0.7833], ["O", 0.1768, 0.3334, 0.9609], ["O", 0.5978, 0.711, 0.9099], ["O", 0.9628, 0.1821, 0.8858], ["Zn", 0.2472, 0.2213, 0.9361], ["La", 0.3318, 0.9456, 0.8559], ["O", 0.9126, 0.7909, 0.9104], ["La", 0.2158, 0.6209, 0.7313], ["O", 0.5343, 0.9304, 0.8995], ["O", 0.4665, 0.3176, 0.808], ["O", 0.6132, 0.4676, 0.7477], ["O", 0.0035, 0.3965, 0.7381], ["O", 0.8282, 0.1543, 0.6417], ["Zn", 0.4437, 0.2919, 0.7368], ["O", 0.0693, 0.8241, 0.8539], ["La", 0.3993, 0.6935, 0.8004], ["Zn", 0.3202, 0.5072, 0.9442], ["La", 0.8509, 0.9714, 0.6711], ["La", 0.0621, 0.7398, 0.8048], ["O", 0.3948, 0.3459, 0.911], ["O", 0.3396, 0.1472, 0.9598], ["O", 0.2947, 0.5144, 0.6943], ["O", 0.6697, 0.7435, 0.7869], ["O", 0.5005, 0.5516, 0.9625], ["O", 0.6517, 0.8415, 0.6397], ["Zn", 0.1465, 0.595, 0.9262], ["La", 0.7931, 0.9813, 0.802], ["O", 0.2088, 0.2133, 0.8494], ["O", 0.4484, 0.1147, 0.7471], ["La", 0.9075, 0.3448, 0.6727], ["O", 0.5748, 0.9527, 0.8172], ["O", 0.0538, 0.0825, 0.9304], ["O", 0.0296, 0.2151, 0.6845], ["La", 0.6663, 0.5142, 0.6736], ["Zn", 0.9633, 0.8997, 0.9451], ["La", 0.5857, 0.9963, 0.7343], ["La", 0.5277, 0.1332, 0.7984], ["O", 0.6753, 0.4791, 0.9049], ["O", 0.0131, 0.98, 0.6416], ["O", 0.8829, 0.2218, 0.8311], ["La", 0.9666, 0.2694, 0.9296], ["O", 0.2382, 0.2128, 0.7422], ["Zn", 0.8233, 0.4251, 0.8685], ["O", 0.0796, 0.807, 0.9634], ["La", 0.8646, 0.5811, 0.9364], ["O", 0.4338, 0.7696, 0.7519], ["O", 0.5002, 0.0087, 0.959], ["O", 0.6722, 0.324, 0.6434], ["O", 0.0007, 0.5087, 0.8426], ["O", 0.8027, 0.1043, 0.9612], ["La", 0.0071, 0.1841, 0.7346], ["O", 0.2327, 0.7551, 0.8998], ["O", 0.8349, 0.6653, 0.6416], ["O", 0.035, 0.5221, 0.6413], ["La", 0.7468, 0.6982, 0.8713], ["O", 0.8682, 0.5431, 0.6966], ["La", 0.0473, 0.7674, 0.6718], ["La", 0.975, 0.3851, 0.793], ["O", 0.4644, 0.503, 0.6431], ["O", 0.7016, 0.2147, 0.7011], ["La", 0.2818, 0.9194, 0.9346], ["La", 0.2267, 0.226, 0.7983], ["La", 0.661, 0.5327, 0.7979], ["O", 0.8156, 0.814, 0.9746], ["O", 0.3046, 0.725, 0.8429], ["La", 0.6066, 0.8831, 0.9406], ["O", 0.2403, 0.8478, 0.6398], ["O", 0.215, 0.4805, 0.9074], ["O", 0.5364, 0.1656, 0.8523], ["O", 0.2168, 0.4266, 0.809], ["La", 0.0537, 0.0226, 0.8794], ["La", 0.7207, 0.0883, 0.8644], ["La", 0.4757, 0.7139, 0.6732], ["O", 0.9969, 0.9097, 0.7062], ["La", 0.4056, 0.6805, 0.8816], ["O", 0.3382, 0.6924, 0.9571], ["La", 0.2734, 0.3083, 0.6752], ["La", 0.4637, 0.3408, 0.8604], ["O", 0.4638, 0.297, 0.6944], ["Zn", 0.5489, 0.5242, 0.9243], ["O", 0.7251, 0.5019, 0.8463], ["O", 0.6708, 0.7189, 0.6935], ["O", 0.1902, 0.7981, 0.7118], ["O", 0.791, 0.9754, 0.735]]}, "definitions": "The barrier for holes is the channel's valence edge less the insulator's, and that for electrons is the insulator's conduction edge less the channel's. By our own rule, the glass's valence edge passes over one filled level for every 20 anions, which in oxides usually puts it 0.2 to 0.7 eV under the highest, and with nitrogen can put it further. Its conduction edge passes over up to as many empty levels that are spread over fewer than ten atoms.", "run_times": ["r²SCAN and HSE06 on the channel's crystal (4 atoms): 11 s on 16 vCPUs (Intel Xeon).", "melt, quench and vibrations of the glass with PET-MAD, 6 runs (96 atoms): 1,725 to 1,817 s each on 4 vCPUs (AMD EPYC).", "r²SCAN relaxation of the glass in the DFT code, 6 runs (96 atoms): 185 to 885 s each on 16 vCPUs (AMD EPYC).", "levels of the glass in the DFT code, once with HSE06 and twice with dielectric-dependent PBE0, 6 runs (96 atoms): 302 to 584 s each on 16 vCPUs (AMD EPYC, Intel Xeon).", "melt and quench of the insulator on the channel with PET-MAD, 10 runs (273 atoms): 921 to 1,652 s each on 16 vCPUs (AMD EPYC, Intel Xeon).", "r²SCAN relaxation of the stack in the DFT code, 10 runs (363 atoms): 417 to 1,070 s each on 16 vCPUs (AMD EPYC, Intel Xeon)."]}